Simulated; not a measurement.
{"material": "amorphous Zr₃₂Cu₃₁Ta₁₉P₁₈", "nominal_atomic_percent": {"Cu": 31.0, "P": 18.0, "Ta": 19.0, "Zr": 32.0}, "how_its_cells_were_made": "The learned potential PET-MAD-S 1.6 cooled 6 melts of about 100 atoms (starting temperature 2300 to 2800 K) at 26 to 31 K/ps, with its pressure corrected to DFT's, to 45% of their starting temperature, and then to 300 K in a few ps. VASP, in r²SCAN at one k-point, without spin, then relaxed each glass's atoms and volume at 0 K. So fast a quench leaves more disorder than a real glass has, and the composition may really crystallise or unmix.", "cells": 6, "density": {"method": "The volume that VASP's r²SCAN gave after the learned potential's quench.", "known_error": "Against 31 measured amorphous metals it was 3% high on average, and its root-mean-square error in a change was 9%.", "g_per_cm3": 8.76}, "resistivity": {"method": "Calculated by the Kubo–Greenwood formula, in r²SCAN without spin, by our plane-wave PAW DFT code, at 500 eV on a shifted 3×3×3 mesh. The formula's delta function is broadened to a half-width of 0.1 eV at 1/e of its height. The cells' conductivities are averaged over the axes and then over the cells. The structure is VASP's relaxed one, with no thermal motion, so the temperature enters only by the Fermi function. Spin–orbit coupling, localisation beyond the cell, and a real sample's impurities, voids and surfaces are left out.", "known_error": "It narrowly missed our bar on 93 measured amorphous metals with under 40% of Mn, Fe and Co. It was about 10% low on average, and the root-mean-square error of the logarithm was 26% (32% among films), against 53% for one constant. By a split made afterwards, the 71 that are based on transition metals give 21% against 28%, with 83% of clearly different pairs in the right order, where our bar is 85%. All ten that measure over 300 µΩ cm came out at 0.4 to 0.7 of that. Only one of the 93 held nitrogen, and none was a boride or phosphide of an early transition metal.", "numerical_tests": "In tests on other cells, a 4×4×4 mesh moved seven resistivities by −2 to +7%. In PBEsol, 200 atoms moved three glasses' by about 1%, and raised a better conductor's by 19%. Our own sum on VASP's matrix elements agreed within 3% in three cells, in r²SCAN and PBEsol.", "cautions": ["Some of these results are doubtful; see the notes after them."], "at_300_k_microohm_cm": 203.0, "its_standard_error_over_the_cells": 3.0, "by_cell_microohm_cm": {"1": 200.0, "2": 204.0, "3": 205.0, "4": 217.0, "5": 198.0, "6": 195.0}, "at_other_broadenings_microohm_cm": {"0.05 eV": 216.0, "0.2 eV": 194.0, "0.4 eV": 187.0}, "notes_on_the_results": {"cautions": ["In cells 2, 4 and 5, the program found no broadening at which the conductivity is level at 300 K.", "The ten checked alloys that were calculated at over 200 µΩ cm came out at 0.5 to 1.4 of their measured values, and mostly too low."]}}, "thermal_conductivity": {"method": "The electrons' part is from the same Kubo–Greenwood sums, in r²SCAN without spin, by our plane-wave PAW DFT code. The vibrations' part is by the harmonic theory of Allen and Feldman, in r²SCAN without spin, by our plane-wave PAW DFT code. That relaxed the atoms of cells 1 and 2 again, and found the force constants by perturbation theory, at 500 eV and Γ with the levels smeared by 0.2 eV. They were interpolated to 4×4×4 wavevectors, and the theory's delta function was given a standard deviation of 0.51 to 0.52 meV. The structure is frozen at every temperature. Anharmonicity and the long free paths of sound waves are left out.", "known_error": "It failed our check on 17 totals from laboratories, with a root-mean-square error of the logarithm of 44%, against 42% for a guess from one resistivity for all. Without one paper's three Fe–Sn films, whose values are indirect, those are 27 and 39%. By a split made afterwards, the seven non-magnetic ones, all bulk glasses of Zr or Pd, give 9 and 15%, but are too few to judge by. The electrons' part has the resistivity's error. In five non-magnetic glasses the vibrations' part was 0.4 to 0.8 of what the measured total leaves after the Wiedemann–Franz law. Only room temperature was compared.", "cautions": ["Some of these results are doubtful; see the notes after them."], "total_at_300_k_w_per_m_k": 4.12, "electrons_part_at_300_k_w_per_m_k": 3.61, "their_lorenz_number_v2_per_k2": 2.44e-08, "vibrations_part_at_300_k_w_per_m_k": 0.51, "total_by_temperature_w_per_m_k": {"100 K": 1.62, "150 K": 2.27, "200 K": 2.88, "250 K": 3.5, "300 K": 4.12, "400 K": 5.37, "500 K": 6.64, "600 K": 7.92}, "notes_on_the_results": {"cautions": ["In cell 1, some interpolated modes away from Γ are imaginary, and are left out."]}}, "thermopower": {"method": "The same Kubo–Greenwood sums, in r²SCAN without spin, by our plane-wave PAW DFT code.", "known_error": "It isn't converged in the mesh or the broadening, and halving or doubling that flipped its sign in about a third of 270 alloys. In three papers' nine glasses, eight of them based on Ca or Ga, its sign was right, and its root-mean-square error was 4 µV/K, against 6 for guessing zero. It didn't follow their changes with composition.", "at_300_k_microvolt_per_k": 0.9, "its_standard_error_over_the_cells": 1.0, "at_other_broadenings_microvolt_per_k": {"0.05 eV": 3.7, "0.2 eV": 1.1}}, "density_of_states": {"method": "Our sums over the same levels, in r²SCAN without spin, by our plane-wave PAW DFT code, each broadened by exp(−x²/s²) with s = 0.15 eV, and counting both spins.", "known_error": "It wasn't checked against measurements. A measured Sommerfeld coefficient is larger than the bare one, by the electrons' coupling to vibrations and spins.", "at_the_fermi_level_per_ev_and_atom": 0.61, "bare_sommerfeld_coefficient_mj_per_k2_and_mole_of_atoms": 1.4, "by_depth_below_the_fermi_level_per_ev_and_atom": {"0.5 eV": 0.73, "1 eV": 0.79, "1.5 eV": 0.72, "2 eV": 0.64, "2.5 eV": 0.93, "3 eV": 1.66, "3.5 eV": 1.86, "4 eV": 1.72, "4.5 eV": 1.12, "5 eV": 0.66, "5.5 eV": 0.46, "6 eV": 0.35, "6.5 eV": 0.23, "7 eV": 0.13, "7.5 eV": 0.04, "8 eV": 0.01}}, "thermodynamics": {"method": "Our harmonic sums over the modes of cells 1 and 2, in r²SCAN without spin, by our plane-wave PAW DFT code, at constant volume and with no part for electrons or spins.", "known_error": "They weren't checked against measurements. They leave out anharmonicity, expansion, the glass transition and the configurational entropy.", "heat_capacity_j_per_g_k": {"100 K": 0.175, "150 K": 0.22, "200 K": 0.242, "250 K": 0.254, "300 K": 0.262, "400 K": 0.27, "500 K": 0.273, "600 K": 0.276}, "vibrational_entropy_at_300_k_j_per_k_and_mole_of_atoms": 33.9, "zero_point_energy_mev_per_atom": 32.3}, "run_times": ["r²SCAN ground state and Kubo–Greenwood sums in our DFT code, 6 runs (100 atoms): 316 to 336 s each on 16 vCPUs (AMD EPYC).", "r²SCAN relaxation, perturbation theory and Allen–Feldman sums in our DFT code, 2 runs (100 atoms): 814 to 910 s each on 16 vCPUs (AMD EPYC)."]}